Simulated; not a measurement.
{"formula": "NbCuIn2", "space_group": "P4/mmm", "property": "orbital make-up of the electronic states", "method": {"name": "r²SCAN, with Löwdin's projections of the states", "program": "our DFT code", "known_error": "In our tests on 61 crystals, our DFT code and VASP agreed within 0.05 eV on a centre and 1 point on a share nine times in ten, but another choice of orbitals often changes a share by 10 to 60% of itself, and typically moves a centre by 0.1 eV, or by 0.3 for an early metal's d and 0.7 for a metal's p."}, "notes": ["Our DFT code projects the states on free atoms' orbitals, made orthogonal by Löwdin's method, and our own script averages over energy, so counts and shares are approximate.", "A shell's centre is the mean energy of the middle 80% of its filled states, over all its element's atoms, and its marks are the means around their 10% and 90% points. Its count includes its share of the bonds, so a formally empty shell has one too.", "Energies are from the Fermi level, and states are counted down to −12 eV, or −17 for Nb 4d, In 5s and In 5p. A shell may have gaps between its marks, so its centre is a mean and needn't be a level. Weight in a distant band can pull a mark far out, and the centre too.", "Densities of states are of both spins, and are converged to about 5%, except beside narrow peaks and in dips. Those at the Fermi level are averaged over about 0.1 eV, so beside a steep edge they take in its tail.", "The rest of the states lies in shells that aren't named, such as most elements' outer s, or in no orbital, as between the atoms. Most metals' empty p shells aren't projected on, so their neighbours' counts and shares take in part of that weight.", "These states are calculated without spin–orbit coupling, which would split In 5p."], "values": {"filled_shells": {"Nb 4d": {"electrons_per_atom": 4.7, "centre_eV": -2.16, "lower_mark_eV": -5.3, "upper_mark_eV": -0.6}, "Cu 3d": {"electrons_per_atom": 9.7, "centre_eV": -3.14, "lower_mark_eV": -3.9, "upper_mark_eV": -2.2}, "In 5s": {"electrons_per_atom": 1.0, "centre_eV": -6.66, "lower_mark_eV": -9.4, "upper_mark_eV": -3.0}, "In 5p": {"electrons_per_atom": 2.2, "centre_eV": -3.85, "lower_mark_eV": -7.9, "upper_mark_eV": -1.3}}, "states_at_the_fermi_level_per_eV_per_atom": 0.23, "mean_states_per_eV_per_atom_in_ranges_from_the_fermi_level": {"−1.5 to 0 eV": 0.45, "−0.3 to 0 eV": 0.28, "0 to 0.3 eV": 0.21, "0 to 1.5 eV": 0.64}, "shares_at_the_fermi_level_percent": {"Nb 4d": 68, "In 5p": 18, "Cu 3d": 6, "In 5s": 1, "the rest": 6}, "states_at_the_fermi_level_per_eV_per_atom_of_its_element": {"Nb 4d": 0.63, "Cu 3d": 0.056, "In 5s": 0.005, "In 5p": 0.084}}, "structure": {"cell": {"a": 4.233, "c": 4.014}, "sites": [["Nb", "1a", 0, 0, 0], ["Cu", "1c", 0.5, 0.5, 0], ["In", "2e", 0, 0.5, 0.5]], "relaxed_in": "r²SCAN", "starting_structure": "a calculated one from the Alexandria database"}, "ground_state": {"method": "r²SCAN", "program": "our DFT code", "energy_above_hull_meV_per_atom": 73, "magnetic_order": "none"}, "notes_on_the_results": {"notes": ["Within 1.5 eV of the Fermi level the density of states, per eV and atom and averaged over about 0.1 eV, is highest (0.95) at +1.20 eV. Within 1.5 eV of the Fermi level it is lowest (0.21) at +0.15 eV."]}, "run_times": {"this_property": ["Our DFT code, r²SCAN single point with density of states (4 atoms, 9×9×9 k-mesh, 16×16×16 k-mesh for the density of states): 25 s on 4 vCPUs (Intel Xeon)."]}}